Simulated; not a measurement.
{"material": "amorphous AlN", "defect": "Ta in place of Al", "method": "These results are calculated by density functional theory, in the hybrid HSE06 unless a key names another functional. The film is modelled by 6 periodic cells, with no surface, which were chosen from 12 for a low energy and a wide gap. First the learned potential PET-MAD-S 1.6 quenched them from the melt at about 100 K/ps, with springs to keep hot anions from pairing. r²SCAN then aged each by keeping whichever of over 100 local disturbances lowered it, and r²SCAN+rVV10 relaxed it to zero stress. Plain r²SCAN then relaxed its atoms once more. Each site is a random Al atom of a cell. The film only relaxes about the defect, and isn't melted or annealed with it, so an impurity that was there during growth may be bonded otherwise. Our plane-wave PAW DFT code relaxed each charge at fixed volume and spin, first in r²SCAN (500 eV) from distorted starts and from the neighbouring charges' structures, and then in HSE06 (450 eV) from the best of those, at the k-point (¼, ¼, ¼), with Γ too for the band edges. Spin–orbit coupling and zero-point motion are left out. Charged cells have Kumagai and Oba's correction, and vertical levels that of Gake et al., both in our own code, with the film's dielectric constants from perturbation theory in r²SCAN, at Γ in one to three of its cells.", "known_error": "In our tests, mostly on vacancies, H and main-group guests in oxides and nitrides, a site's thermodynamic level in HSE06 moved by 0.05 eV in VASP at the same structures (root mean square), by 0.2 in a cell four times as large, and by 0.2 with 60% more starts, which moved a mean of six sites by 0.1. Most hardly moved, and a few by 1 eV or more. Those starts moved HSE06's vertical levels by 0.4 eV, and formation energies in both HSE06 and r²SCAN by 0.2, apart from two sites in Si₃N₄. Where we compared them, HSE06's gaps of such cells lay from about 1.5 eV under measured ones (SiO₂ and AlN) to about 1 over (Nb₂O₅), so whether a level near an edge is in a real film's gap isn't settled.", "check_against_measurements": "We found no measured level of an identified defect in an amorphous nitride. In HSE06, eleven vertical levels in amorphous oxides were 0.9 eV from measured absorption, photoemission and detrapping energies (root mean square), which misses our bar of 0.6, though an absorption also has the attraction that these leave out. The error in a change was 1.2 eV, against 2.1 for predicting none. HSE06's thermodynamic levels in two silicate glasses failed against redox potentials in melts: under 80% of pairs were in order, and changes were worse than predicting none. A melt compensates each charge and these cells don't, and the errors follow the defect's charge, by about 1 eV for each unit.", "definitions": "A level is the Fermi level at which two relaxed charges are equal in energy, whatever barrier lies between them. A vertical level keeps the atoms of its first charge, and has no attraction between electron and hole. Each method's edges are its own highest filled and lowest empty levels of the same cell with nothing added. They can be tail states, and they and the film's own traps can lie on the miscoordinated atoms that a fast quench leaves. U is the level at which a charge gains an electron less that at which it loses one. It is given only at sites where every carrier is on or beside the defect, and the spin on the Ta changes in both steps with no bond between anions made or broken, so its mean needn't be the difference of the mean levels. A carrier counts as spread if under about half of it lies in a sphere of 15 atoms' volume. So small a cell can't hold a shallow, hydrogen-like state. A state with no unpaired electron is spin-restricted. Each method has its own state of each charge, which is the lowest that it found, except that one with a spread carrier has to be 0.7 eV lower to count, and one with a carrier trapped elsewhere 0.5 eV. Charges that weren't tried can be lower, as the film itself can trap further carriers. A bond is any contact within 0.45 Å of the covalent radii's sum that no third atom bridges at over 80°. Formation energies have the Fermi level at the method's own valence edge, and exchange atoms with bcc Ta and fcc Al. They leave out what the glass itself gained, where undoing the defect shows a gain. If the Ta held all the change, its formal valence would be the charge plus 3. An atom's spin or share is that in its Voronoi cell.", "charges_tried": ["+2", "+1", "0", "−1"], "site": "1 of 6", "place_angstrom": [7.05, 6.81, 0.55], "bonds_of_the_Al_that_was_there_in_r2scan": "N at 1.80, N at 1.86, N at 1.86, N at 1.93 Å", "the_host_cells_atoms_by_number_of_bonds_in_r2scan": {"Al": {"3": 3, "4": 49, "5": 2}, "N": {"3": 2, "4": 51, "5": 1}}, "structure_before_relaxing_made_from_the_r2scan_host": {"lattice_angstrom": [[10.972, -0.127, -0.09], [-0.129, 10.337, -0.141], [-0.092, -0.14, 10.443]], "positions_angstrom": {"Al1": [5.47, 5.63, 4.34], "Al2": [7.01, 1.34, 4.86], "Al3": [6.74, 2.03, 1.72], "Al4": [10.19, 6.32, 4.29], "Al5": [3.84, 8.6, 9.27], "Al6": [10.75, 4.83, 9.37], "Al7": [0.8, 8.57, 9.4], "Al8": [9.38, 4.44, 1.67], "Al9": [1.65, 6.93, 5.14], "Al10": [2.84, 5.23, 2.66], "Al11": [7.99, 4.62, 7.83], "Al12": [0.64, 9.15, 3.95], "Al13": [5.4, 4.92, 1.94], "Al14": [9.89, 7.21, 7.39], "Al15": [7.62, 1.52, 7.86], "Al16": [5.3, 0.27, 7.46], "Al17": [8.82, 9.22, 3.79], "Al18": [3.38, 9.88, 4.87], "Al19": [5.1, 5.78, 8.97], "Al20": [0.51, 3.76, 3.93], "Al21": [2.85, 6.71, 0.05], "Al22": [0.71, 2.56, 0.64], "Al23": [5.67, 0.58, 10.02], "Al24": [2.01, 1.23, 3.03], "Al25": [10.78, 9.93, 0.9], "Al26": [3.81, 2.55, 0.87], "Al27": [4.61, 7.52, 6.63], "Al28": [10.83, 4.55, 6.49], "Al29": [7.0, 8.49, 8.48], "Al30": [8.34, 4.03, 4.35], "Al31": [1.98, 2.13, 6.27], "Al32": [9.34, 7.15, -0.18], "Al33": [4.79, 7.89, 2.25], "Al34": [5.08, 0.34, 2.57], "Al35": [6.36, 3.67, 9.68], "Al36": [7.57, 9.3, 1.2], "Al37": [2.52, 3.76, 8.76], "Al38": [2.58, 9.75, 1.14], "Al39": [0.64, 7.19, 1.79], "Al40": [4.37, 2.76, 3.86], "Al41": [7.81, 6.54, 2.83], "Al42": [3.14, 4.66, 5.68], "Al43": [10.6, 0.41, 8.47], "Al44": [9.1, 2.41, 10.29], "Al45": [0.74, 9.64, 6.51], "Al46": [8.67, 9.6, 6.28], "Al47": [2.26, 6.15, 7.94], "Al48": [7.73, 6.75, 5.73], "Al49": [2.4, 0.83, 9.16], "Al50": [5.85, 8.85, 4.79], "Al51": [9.99, 1.54, 5.62], "Al52": [9.47, 1.6, 2.7], "Al53": [5.18, 3.38, 6.76], "N54": [8.71, 6.1, 1.23], "N55": [3.77, 8.3, 0.71], "N56": [3.51, 0.99, 1.84], "N57": [4.13, 0.13, 9.01], "N58": [1.88, 8.89, 5.3], "N59": [8.19, 7.98, 7.05], "N60": [5.94, 7.04, 5.39], "N61": [6.19, 1.79, 6.59], "N62": [10.28, 0.98, 10.23], "N63": [6.8, 0.02, 8.61], "N64": [6.06, 4.54, 7.99], "N65": [1.33, 0.89, 7.56], "N66": [0.32, 3.02, 5.7], "N67": [9.24, 0.91, 7.22], "N68": [8.5, 4.9, 6.07], "N69": [7.76, 8.08, 10.09], "N70": [6.0, 5.39, 0.2], "N71": [1.4, 10.07, 10.19], "N72": [8.68, 7.36, 4.2], "N73": [1.93, 4.93, 4.28], "N74": [0.96, 4.72, 8.14], "N75": [0.52, 7.38, 3.55], "N76": [1.17, 9.91, 2.4], "N77": [2.24, 7.64, 8.94], "N78": [10.5, 3.85, 0.26], "N79": [7.4, 9.87, 4.85], "N80": [2.93, 1.44, 4.68], "N81": [0.0, 6.48, 6.11], "N82": [4.41, 6.22, 2.89], "N83": [2.27, 2.5, 10.09], "N84": [6.92, 4.95, 3.31], "N85": [10.84, 8.04, 0.34], "N86": [8.68, 2.14, 4.41], "N87": [3.38, 5.31, 9.24], "N88": [8.44, 2.71, 1.56], "N89": [4.63, 9.35, 6.15], "N90": [3.94, 3.73, 2.26], "N91": [9.92, 4.64, 3.47], "N92": [5.26, 7.59, 8.43], "N93": [9.4, 5.9, 8.72], "N94": [4.79, 4.11, 5.09], "N95": [5.9, 1.79, 3.42], "N96": [3.23, 3.27, 7.09], "N97": [8.01, 3.02, 8.94], "N98": [3.1, 6.41, 6.32], "N99": [10.26, 9.9, 5.0], "N100": [9.12, 10.03, 2.12], "N101": [0.51, 2.34, 2.6], "N102": [4.54, 9.26, 3.49], "N103": [6.39, 0.22, 1.23], "N104": [1.79, 5.93, 1.28], "N105": [6.67, 7.82, 2.07], "N106": [5.6, 2.51, 0.18], "N107": [10.71, 8.84, 7.85], "Ta108": [7.05, 6.81, 0.55]}}, "gap_in_hse06_ev": 3.72, "gap_in_r2scan_ev": 2.96, "levels": [{"charges": "+2/+1", "above_valence_edge_in_hse06_ev": 2.19, "below_conduction_edge_in_hse06_ev": 1.53, "above_valence_edge_in_r2scan_ev": 1.64}, {"charges": "+1/0", "above_valence_edge_in_hse06_ev": 3.08, "below_conduction_edge_in_hse06_ev": 0.65, "above_valence_edge_in_r2scan_ev": 2.48}, {"charges": "0/−1", "above_valence_edge_in_hse06_ev": 3.37, "below_conduction_edge_in_hse06_ev": 0.36, "above_valence_edge_in_r2scan_ev": 2.68, "notes_on_hse06": ["Here a carrier lies mainly on the film's atoms beyond the defect's first neighbours at charge −1, in a trap that the film has anyway or that the defect made."]}], "vertical_levels": [{"from_charge": "+2", "to_charge": "+1", "above_valence_edge_in_hse06_ev": 2.88, "below_conduction_edge_in_hse06_ev": 0.84}, {"from_charge": "+1", "to_charge": "+2", "above_valence_edge_in_hse06_ev": 1.48, "below_conduction_edge_in_hse06_ev": 2.25}, {"from_charge": "+1", "to_charge": "0", "above_valence_edge_in_hse06_ev": 3.91, "below_conduction_edge_in_hse06_ev": -0.19, "notes_on_hse06": ["Here it lies within the conduction band."]}, {"from_charge": "0", "to_charge": "+1", "above_valence_edge_in_hse06_ev": 2.1, "below_conduction_edge_in_hse06_ev": 1.63}], "u_by_charge_in_hse06_ev": {"+1": 0.89}, "states_in_hse06": [{"charge": "+2", "unpaired_electrons": 0, "lowest_of_the_charges_tried_at_fermi_levels": "below 2.19 eV", "formation_energy_in_r2scan_ev": -0.42, "correction_included_in_hse06_ev": 1.18, "bonds_of_the_added_Ta": "N at 1.92, N at 1.99, N at 2.01, N at 2.16, N at 2.16 Å", "unpaired_electrons_tried_in_either_method": [0], "starts": {"HSE06": 1, "r²SCAN": 8}, "largest_force_ev_per_angstrom": 0.028, "relaxed_positions_of_atoms_that_moved_over_0.15_angstrom": {"Al5": [3.41, 8.84, 9.34], "Al19": [4.98, 5.62, 8.74], "Al25": [10.62, 9.87, 1.01], "Al32": [9.16, 7.13, -0.16], "Al33": [4.68, 7.88, 2.49], "Al39": [0.2, 6.98, 1.74], "Al41": [7.84, 6.53, 2.63], "N54": [9.21, 6.16, 1.39], "N55": [4.0, 8.16, 0.68], "N62": [10.41, 0.88, 10.27], "N69": [7.61, 8.15, 10.11], "N71": [1.83, 9.83, 10.02], "N77": [2.13, 7.51, 8.98], "N85": [10.68, 8.13, 0.29], "Ta108": [5.96, 7.43, 0.18]}}, {"charge": "+1", "unpaired_electrons": 1, "carriers": "on or beside the defect", "lowest_of_the_charges_tried_at_fermi_levels": "above 2.19 eV and below 3.08 eV", "formation_energy_in_r2scan_ev": 1.22, "correction_included_in_hse06_ev": 0.4, "bonds_of_the_added_Ta": "N at 1.93, N at 2.05, N at 2.08, N at 2.23, N at 2.23 Å", "atoms_with_most_spin": [{"atom": "Ta108", "spin": 0.62}], "unpaired_electrons_tried_in_either_method": [1], "starts": {"HSE06": 1, "r²SCAN": 9}, "largest_force_ev_per_angstrom": 0.033, "relaxed_positions_of_atoms_that_moved_over_0.15_angstrom": {"Al5": [3.43, 8.82, 9.32], "Al19": [4.98, 5.65, 8.76], "Al25": [10.62, 9.87, 1.01], "Al32": [9.15, 7.15, -0.14], "Al33": [4.73, 7.88, 2.46], "Al39": [0.2, 6.97, 1.74], "Al41": [7.84, 6.56, 2.64], "N54": [9.23, 6.17, 1.41], "N55": [3.92, 8.21, 0.69], "N62": [10.41, 0.89, 10.27], "N69": [7.62, 8.15, 10.13], "N71": [1.82, 9.84, 10.01], "N77": [2.11, 7.51, 8.97], "N85": [10.69, 8.13, 0.3], "Ta108": [5.94, 7.39, 0.2]}}, {"charge": "0", "unpaired_electrons": 2, "carriers": "on or beside the defect", "lowest_of_the_charges_tried_at_fermi_levels": "above 3.08 eV and below 3.37 eV", "formation_energy_in_r2scan_ev": 3.71, "bonds_of_the_added_Ta": "N at 2.05, N at 2.05, N at 2.12, N at 2.26, N at 2.35 Å", "atoms_with_most_spin": [{"atom": "Ta108", "spin": 1.15}, {"atom": "N92", "spin": 0.11, "from_the_added_atom_angstrom": 2.3, "bonds": "Al at 1.92, Al at 1.94, Al at 1.99, Al at 2.05, Ta at 2.35 Å"}], "other_minima": [{"uncorrected_energy_over_this_in_hse06_ev": 0.07, "unpaired_electrons": 2}, {"uncorrected_energy_over_this_in_hse06_ev": 0.33, "unpaired_electrons": 0}], "unpaired_electrons_tried_in_either_method": [0, 2], "starts": {"HSE06": 3, "r²SCAN": 21}, "largest_force_ev_per_angstrom": 0.02, "relaxed_positions_of_atoms_that_moved_over_0.15_angstrom": {"Al19": [5.02, 5.67, 8.85], "Al32": [9.15, 7.15, -0.13], "Al33": [4.75, 7.9, 2.47], "Al39": [0.21, 6.98, 1.75], "Al41": [7.85, 6.57, 2.66], "N54": [9.23, 6.17, 1.43], "N69": [7.66, 8.19, 10.14], "N105": [6.68, 7.94, 2.17], "Ta108": [5.96, 7.49, 0.23]}}, {"charge": "−1", "unpaired_electrons": 3, "carriers": "some trapped elsewhere in the film", "lowest_of_the_charges_tried_at_fermi_levels": "above 3.37 eV", "formation_energy_in_r2scan_ev": 6.38, "correction_included_in_hse06_ev": -0.02, "bonds_of_the_added_Ta": "N at 2.05, N at 2.05, N at 2.10, N at 2.26, N at 2.36 Å", "atoms_with_most_spin": [{"atom": "Ta108", "spin": 1.15}, {"atom": "Al28", "spin": 0.32, "from_the_added_atom_angstrom": 7.1, "bonds": "N at 1.88, N at 1.92, N at 1.93 Å"}, {"atom": "Al6", "spin": 0.12, "from_the_added_atom_angstrom": 5.6, "bonds": "N at 1.78, N at 1.81, N at 1.85 Å"}, {"atom": "Al11", "spin": 0.12, "from_the_added_atom_angstrom": 4.6, "bonds": "N at 1.85, N at 2.00, N at 2.01, N at 2.08 Å"}], "other_minima": [{"uncorrected_energy_over_this_in_hse06_ev": 0.59, "unpaired_electrons": 1, "carriers": "on or beside the defect"}, {"uncorrected_energy_over_this_in_hse06_ev": 0.64, "unpaired_electrons": 3}], "unpaired_electrons_tried_in_either_method": [1, 3], "starts": {"HSE06": 3, "r²SCAN": 20}, "largest_force_ev_per_angstrom": 0.028, "relaxed_positions_of_atoms_that_moved_over_0.15_angstrom": {"Al6": [10.54, 4.68, 9.18], "Al19": [5.06, 5.67, 8.84], "Al28": [10.86, 4.41, 6.58], "Al32": [9.16, 7.13, -0.14], "Al33": [4.76, 7.9, 2.47], "Al39": [0.21, 6.95, 1.76], "Al41": [7.84, 6.57, 2.63], "N54": [9.22, 6.17, 1.42], "N68": [8.15, 4.99, 5.93], "N69": [7.68, 8.2, 10.13], "N84": [6.92, 4.97, 3.16], "N105": [6.68, 7.96, 2.16], "Ta108": [5.97, 7.5, 0.23]}}]}